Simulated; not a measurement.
{"formula": "YbPd2SiP", "space_group": "I4mm", "property": "orbital make-up of the electronic states", "method": {"name": "r²SCAN, with Löwdin's projections of the states", "program": "our DFT code", "known_error": "In our tests on 61 crystals, our DFT code and VASP agreed within 0.05 eV on a centre and 1 point on a share nine times in ten, but another choice of orbitals often changes a share by 10 to 60% of itself, and typically moves a centre by 0.1 eV, or by 0.3 for an early metal's d and 0.7 for a metal's p."}, "notes": ["Our DFT code projects the states on free atoms' orbitals, made orthogonal by Löwdin's method, and our own script averages over energy, so counts and shares are approximate.", "A shell's centre is the mean energy of the middle 80% of its filled states, over all its element's atoms, and its marks are the means around their 10% and 90% points. Its count includes its share of the bonds, so a formally empty shell has one too.", "Energies are from the Fermi level, and states are counted down to −12 eV, or −17 for Yb 5d, Si 3p and P 3p. A shell may have gaps between its marks, so its centre is a mean and needn't be a level. Weight in a distant band can pull a mark far out, and the centre too.", "Densities of states are of both spins, and are converged to about 5%, except beside narrow peaks and in dips. Those at the Fermi level are averaged over about 0.1 eV, so beside a steep edge they take in its tail.", "The rest of the states lies in shells that aren't named, such as most elements' outer s, or in no orbital, as between the atoms. Most metals' empty p shells aren't projected on, so their neighbours' counts and shares take in part of that weight.", "The d shell of Yb is wide enough to take in part of the neighbours' states, so its weight in the filled states and at the Fermi level can be too high.", "These states are calculated without spin–orbit coupling, which would split Yb 4f.", "The remaining notes are on the crystal's structure and ground state.", "r²SCAN binds trivalent Yb too weakly, by about 0.6 eV for each Yb atom beyond its usual error, and divalent YbCl₂ by 0.4, in our tests against measurement. It also puts Yb's filled 4f levels too high, which narrows the gap of a compound of divalent Yb or closes it."], "caution": "The crystal's structure or ground state is in some doubt; see the notes after the results.", "structure": {"cell": {"a": 4.084, "c": 9.95}, "sites": [["Yb", "2a", 0, 0, 0], ["Pd", "4b", 0, 0.5, 0.2493], ["Si", "2a", 0, 0, 0.3811], ["P", "2a", 0, 0, 0.6043]], "relaxed_in": "r²SCAN", "starting_structure": "a calculated one from the Open Quantum Materials Database"}, "values": {"filled_shells": {"Yb 5d": {"electrons_per_atom": 1.9, "centre_eV": null, "lower_mark_eV": null, "upper_mark_eV": -0.5}, "Yb 4f": {"electrons_per_atom": 13.7, "centre_eV": -0.33, "lower_mark_eV": -0.4, "upper_mark_eV": -0.2}, "Pd 4d": {"electrons_per_atom": 9.2, "centre_eV": -3.82, "lower_mark_eV": -5.7, "upper_mark_eV": -1.7}, "Si 3p": {"electrons_per_atom": 2.7, "centre_eV": -4.14, "lower_mark_eV": -7.5, "upper_mark_eV": -0.8}, "P 3p": {"electrons_per_atom": 3.7, "centre_eV": -4.36, "lower_mark_eV": -7.1, "upper_mark_eV": -1.0}}, "states_at_the_fermi_level_per_eV_per_atom": 0.63, "mean_states_per_eV_per_atom_in_ranges_from_the_fermi_level": {"−1.5 to 0 eV": 2.29, "−0.3 to 0 eV": 3.71, "0 to 0.3 eV": 0.42, "0 to 1.5 eV": 0.3}, "shares_at_the_fermi_level_percent": {"Yb 4f": 41, "Pd 4d": 21, "Yb 5d": 11, "Si 3p": 11, "P 3p": 8, "the rest": 8}, "states_at_the_fermi_level_per_eV_per_atom_of_its_element": {"Yb 5d": 0.36, "Yb 4f": 1.29, "Pd 4d": 0.33, "Si 3p": 0.36, "P 3p": 0.25}}, "ground_state": {"method": "r²SCAN", "program": "our DFT code", "energy_above_hull_meV_per_atom": 9, "magnetic_order": "none"}, "notes_on_the_results": {"notes": ["Part of Yb 5d lies far down, among the s bands, which pull its lower mark down to −11.1 eV, and can pull its centre too, which comes out at −4.27 eV, so neither is given as a value.", "Within 1.5 eV of the Fermi level the density of states, per eV and atom and averaged over about 0.1 eV, is highest (11.38) at −0.30 eV. It stays above half of that from −0.42 to −0.23 eV. Within 1.5 eV of the Fermi level it is lowest (0.19) at +1.45 eV.", "The remaining notes are on the crystal's structure and ground state.", "Spin–orbit coupling takes the ground state's density of states at the Fermi level from 0.63 to 1.12 per eV per atom. So large a change may come from a sharp peak, and is then unreliable."]}, "run_times": {"this_property": ["Our DFT code, r²SCAN single point with density of states (5 atoms, 9×9×9 k-mesh, 17×17×17 k-mesh for the density of states): 84 s on 4 vCPUs (Intel Xeon)."]}}